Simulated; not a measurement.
{"formula": "SrCo3Ga2", "space_group": "P6/mmm", "property": "plasma frequency and Fermi velocity", "method": {"name": "r²SCAN", "program": "The DFT code and BoltzTraP2 26.3.1", "known_error": "In our tests on 28 metals, its plasma frequencies missed the measured ones by 13% in the median and were mostly too high, most of all in the magnets Fe and FeSn, at 1.7 and 2.6 times the measured."}, "notes": ["BoltzTraP2 interpolated the bands from 171 irreducible k-points. The sums over the Fermi surface are at 300 K, without spin–orbit coupling. The plasma frequency is Drude's, unscreened. All electrons are taken to have one mean free path λ, which isn't calculated. Correlations that make electrons heavier are left out.", "These are the figures of the magnetic order that is given, and can change much with that order.", "The remaining notes are on the crystal's structure and ground state.", "r²SCAN puts the magnetic metals Cr, Fe and Co too low in energy beside many of their compounds, so one that has been made can seem unstable, most of all where that element is among its competing phases.", "r²SCAN can give a metal moments that are too large, or that the real one lacks, and can choose the wrong order."], "caution": "The crystal's structure or ground state is in some doubt; see the notes after the results.", "values": {"plasma_frequency_eV": 4.07, "rms_fermi_velocity_1e5_m_per_s": 4.04, "resistivity_times_mean_free_path_1e-16_ohm_m2": 16.5, "lowest_plasma_frequency_eV": 3.62, "highest_plasma_frequency_eV": 4.86, "resistivity_times_mean_free_path_along_best_axis_1e-16_ohm_m2": 15.8, "resistivity_times_mean_free_path_along_worst_axis_1e-16_ohm_m2": 18.1, "spin_polarisation_of_current_percent": 71}, "structure": {"cell": {"a": 5.444, "c": 3.79}, "sites": [["Sr", "1a", 0, 0, 0], ["Co", "3g", 0.5, 0, 0.5], ["Ga", "2c", "1/3", "2/3", 0]], "relaxed_in": "r²SCAN", "starting_structure": "a calculated one from the Alexandria database"}, "ground_state": {"method": "r²SCAN", "program": "dft", "energy_above_hull_meV_per_atom": 235, "magnetic_order": "ferromagnetic", "kind_of_order_is_decided_in_this_method": false}, "notes_on_the_results": {"notes": ["The plasma frequency is 3.62 eV in the ab plane and 4.86 along c, with a root mean square of 4.07.", "The resistivity times λ is 15.8 × 10⁻¹⁶ Ω m² in the ab plane and 18.1 along c, with a harmonic mean of 16.5.", "The mean plasma frequency is 3.76 eV for the majority spin and 1.56 eV for the minority spin, which add in squares. In these sums the two spins have 0.19 and 0.44 states per eV and atom, with root-mean-square velocities of 6.82 and 1.84 × 10⁵ m/s. With one relaxation time, the current's spin polarisation is 71%, in favour of the majority spin.", "The remaining notes are on the crystal's structure and ground state.", "The search of magnetic orders also led to another form, with space group P6/mmm and 16.03 Å³ per atom, which is 5 meV per atom lower, and which the energy above the hull doesn't count.", "The magnetic order is undecided, since the lowest states are too close to rank with confidence."]}, "run_times": {"this_property": ["r²SCAN single point with band energies (6 atoms, 1,134 k-points, bands at 84 k-points, spin-polarised): 51 s on 4 vCPUs (Intel Xeon).", "r²SCAN single point with band energies, 2 runs (6 atoms, 1,134 k-points, spin-polarised): 21 s (bands at 171 k-points) and 25 s (bands at 320 k-points) on 16 vCPUs (Intel Xeon).", "BoltzTraP2, band interpolation and Boltzmann transport, 2 runs (6 atoms, 10 bands): 12 s (84 irreducible k-points) and 14 s (171 irreducible k-points) on 4 vCPUs (AMD EPYC).", "Together these used 17 vCPU-minutes."]}}